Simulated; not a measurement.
{"formula": "YbRuIrGe2", "space_group": "I-4m2", "property": "optical response and colour of a metal", "method": {"name": "r²SCAN", "program": "dft", "known_error": "In our tests on 21 metals, its reflectance near 633 nm missed the measured one by 4 percentage points in the median, but by 19 to 28 in copper, TiN and AuAl₂, and in an earlier test by 38 in VN."}, "notes": ["The spectrum is that of independent particles, without local fields or spin–orbit coupling. The free electrons' damping isn't calculated, but taken as 0.1 eV. The transitions between bands are smeared by 0.1 eV, and their lifetimes, which would smooth peaks and dips, are left out.", "A reflectance is a flat surface's at normal incidence, and the colour is that of its mirror reflection in daylight. They and ε are means over polarisations. The film is free-standing and has that mean ε, and the sunlight is AM1.5G. The sphere is far smaller than the wavelength, and a value for a range is a mean over photon energy.", "These are the figures of the magnetic order that is given, and can change much with that order. The plasma energy and colour can be far off if the moments are false. Correlation, which makes the electrons of a narrow f band heavier, is left out, so the real plasma energies are probably lower. r²SCAN misplaces the f levels of Yb, so the transitions from or to them are unreliable.", "The lowest plasmon is taken as the first energy at which ε₁ rises through zero with an ε₂ under 2, or under 5 if that zero is sharp. The strongest peak of energy loss can lie far higher. Over 8 eV ε₁ often grazes zero, so the plasmon can be many eV wide, and another zero could have counted. Its energy hasn't been tested against measurement.", "The remaining notes are on the crystal's structure and ground state.", "r²SCAN binds trivalent Yb too weakly, by about 0.6 eV for each Yb atom beyond its usual error, and divalent YbCl₂ by 0.4, in our tests against measurement. It also puts Yb's filled 4f levels too high, which narrows the gap of a compound of divalent Yb or closes it."], "caution": "The crystal's structure or ground state is in some doubt; see the notes after the results.", "values": {"unscreened_plasma_energy_of_free_electrons_eV": 3.58, "least_unscreened_plasma_energy_over_polarisations_eV": 3.21, "polarisation_of_plasmon_and_onset": "along c", "lowest_plasmon_eV": 15.72, "interband_onset_eV": null, "reflectance_percent": {"450 nm": 41, "550 nm": 46, "633 nm": 47, "650 nm": 47}, "permittivity_at_633_nm": {"ε1": 3.4, "ε2": 16}, "interband_ε2": {"0.5 eV": 50, "0.75 eV": 31, "1 eV": 19, "1.25 eV": 15, "1.5 eV": 15, "2 eV": 15, "3 eV": 10, "5 eV": 9.4}, "colour_CIELAB": {"L*": 73, "a*": 0, "b*": 6, "C*": 6}, "sunlight_absorbed_by_an_opaque_piece_percent": 50, "daylight_through_a_10_nm_film_percent": 30, "width_of_hyperbolic_range_eV": 0.0, "absorption_of_a_small_sphere_in_water_um2_per_um3": {"400 to 700 nm": 16, "700 to 1350 nm": 7.6}, "mean_interband_ε2_from_800_to_2500_nm": 24}, "structure": {"cell": {"a": 4.194, "c": 10.026}, "sites": [["Yb", "2a", 0, 0, 0], ["Ru", "2c", 0, 0.5, 0.25], ["Ir", "2d", 0, 0.5, 0.75], ["Ge", "4e", 0, 0, 0.3726]], "relaxed_in": "r²SCAN", "starting_structure": "a calculated one from the Open Quantum Materials Database"}, "ground_state": {"method": "r²SCAN", "program": "dft", "energy_above_hull_meV_per_atom": 0, "magnetic_order": "ferromagnetic", "kind_of_order_is_decided_in_this_method": false}, "notes_on_the_results": {"notes": ["The free electrons' plasma energy is 3.58 eV (3.2 across c and 4.2 along c). The plasmon is given for light polarised along c, where the crystal conducts best. That polarisation's ε₁ first rises through zero at 1.54 eV, but with an ε₂ of 9.5 that is too damped to count as a plasmon. The lowest zero that is sharp, or has little loss, is the plasmon at 15.72 eV.", "For light polarised along c, the ε₂ of the transitions between bands is already over 1 at 0.3 eV, the lowest energy that is looked at, so no onset is given. A clear window, in which it stays under 1 just above the plasmon, is looked for only where the plasmon lies under 5 eV.", "At 633 nm, depending on the polarisation, it reflects 48% across c and 46% along c, a contrast of 2 points.", "Between 0.5 and 5 eV, a small sphere of it in water absorbs with its most prominent peak at 4.48 eV, where its cross-section for each volume is 47 μm² per μm³ and ε is −0.17 + 7.2i for the polarisation that absorbs most. The sphere's plasmon needs ε₁ near −3.5 and a small ε₂.", "From 1.05 eV to 1.53 eV, ε₁ is negative for one polarisation and positive for another, and that is the widest of several such stretches. But to count as hyperbolic it has to be larger in size than ε₂ in both, and no such range is 0.05 eV wide. Within that stretch it comes nearest at 1.40 eV, where ε is 6.9 + 17i across c and −4.1 + 9.7i along c.", "The remaining notes are on the crystal's structure and ground state.", "The magnetic order is undecided, since the lowest states are too close to rank with confidence. DFT often gives a metal weak moments that the real one lacks, so this one's may not be real.", "Spin–orbit coupling takes the ground state's density of states at the Fermi level from 0.79 to 1.30 per eV per atom. So large a change may come from a sharp peak, and is then unreliable."]}, "run_times": {"this_property": ["r²SCAN single point with independent-particle optics (5 atoms, 1,152 k-points, 42 empty bands, k·p interpolation between the k-points, spin-polarised): 15 min on 16 vCPUs (Intel Xeon)."]}}